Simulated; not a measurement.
{"material": "amorphous Hf₆₅Ta₂₅Zr₁₀ oxide", "nominal_atomic_percent": {"Hf": 20.8, "O": 68.0, "Ta": 8.0, "Zr": 3.2}, "how_its_cells_were_made": "The learned potential PET-MAD-S 1.6 cooled 6 melts of about 100 atoms (starting temperature 4300 to 4500 K) at 95 to 99 K/ps, with its pressure corrected to DFT's, to 45% of their starting temperature, and then to 300 K in a few ps. VASP, in r²SCAN+rVV10 without spin, then relaxed each glass's atoms and volume at 0 K. Springs kept the hot anions from pairing. So fast a quench leaves more disorder than a real glass has, and the composition may really crystallise or unmix.", "cell": "Number 1 of 6. One cell's values scatter about the glass's.", "atoms_in_the_cell": {"Hf": 21, "O": 68, "Ta": 8, "Zr": 3}, "structure": {"method": "A learned potential's quench, last relaxed in r²SCAN+rVV10 by our DFT code.", "cubic_cell_side_angstrom": 10.788, "positions_angstrom": {"Hf": [[9.35, 1.14, 10.65], [9.19, 0.31, 7.52], [4.75, 8.19, 5.29], [1.9, 6.58, 6.36], [4.54, 3.88, 1.55], [7.55, 4.52, 1.26], [6.11, 10.16, 8.74], [1.89, 4.39, 8.55], [10.78, 8.38, 3.48], [4.1, 6.99, 8.42], [4.8, 4.43, 5.85], [6.94, 10.24, 5.21], [7.74, 8.1, 2.57], [10.42, 3.22, 2.78], [10.11, 5.32, 10.29], [9.24, 8.56, 10.62], [6.03, 7.36, 10.63], [7.96, 2.62, 5.28], [4.35, 9.55, 2.38], [7.38, 4.97, 8.2], [1.76, 0.51, 1.26]], "O": [[5.93, 4.0, 7.44], [1.2, 7.14, 4.56], [8.13, 4.56, 10.03], [6.68, 8.12, 4.42], [10.74, 7.2, 10.69], [1.43, 2.64, 7.13], [9.69, 3.94, 4.92], [2.91, 0.46, 3.04], [1.33, 7.3, 2.11], [3.72, 8.0, 3.56], [4.44, 0.75, 8.22], [0.12, 1.92, 1.25], [10.01, 9.32, 8.62], [2.88, 0.59, 5.42], [1.92, 8.68, 9.6], [8.18, 2.41, 0.86], [1.79, 10.74, 7.51], [1.38, 5.0, 10.5], [9.67, 4.63, 1.41], [9.1, 7.51, 4.18], [8.5, 9.35, 6.53], [5.2, 3.15, 10.5], [9.54, 8.62, 1.87], [0.92, 4.9, 6.56], [3.26, 2.14, 1.04], [0.76, 10.19, 2.72], [0.71, 1.97, 3.98], [3.32, 5.51, 1.79], [6.02, 6.34, 8.8], [5.84, 5.44, 0.82], [3.38, 7.96, 6.74], [7.97, 0.56, 9.07], [9.97, 1.63, 6.15], [5.45, 0.33, 10.42], [6.36, 3.18, 2.19], [1.09, 4.57, 3.16], [2.89, 9.53, 1.11], [0.19, 9.75, 5.08], [9.08, 6.78, 9.02], [5.59, 6.38, 5.79], [8.27, 6.26, 6.72], [7.53, 0.95, 6.48], [3.21, 5.63, 4.9], [3.93, 6.77, 10.41], [3.54, 5.17, 7.35], [7.95, 7.13, 0.66], [8.56, 3.51, 7.19], [4.21, 2.46, 6.02], [7.74, 10.22, 3.33], [10.49, 1.11, 8.89], [4.15, 3.37, 3.54], [3.16, 2.8, 8.81], [6.76, 4.21, 4.97], [5.88, 8.5, 1.59], [6.49, 1.44, 4.34], [8.69, 2.15, 3.38], [2.28, 0.61, 10.07], [10.6, 4.15, 8.64], [5.0, 10.1, 4.41], [0.15, 7.53, 6.84], [7.49, 5.93, 2.87], [8.16, 10.72, 0.94], [4.93, 8.67, 9.27], [5.81, 9.41, 6.74], [7.41, 8.79, 9.62], [2.03, 6.46, 8.57], [5.43, 0.65, 2.22], [10.76, 10.28, 0.1]], "Ta": [[10.42, 3.46, 6.68], [1.06, 10.21, 9.16], [9.28, 7.79, 7.41], [4.18, 1.67, 10.14], [7.29, 1.16, 2.25], [2.98, 1.48, 7.21], [2.26, 5.98, 3.26], [1.29, 0.29, 4.36]], "Zr": [[7.46, 6.18, 4.83], [4.41, 1.49, 4.11], [2.01, 7.05, 0.14]]}}, "density": {"method": "The volume that VASP's r²SCAN+rVV10 gave after the learned potential's quench.", "known_error": "It was 4% from the measured density (root mean square) in 45 oxide glasses and dense films.", "g_per_cm3": 8.67}, "thermal_conductivity": {"method": "Calculated by the harmonic theory of Allen and Feldman, in r²SCAN+rVV10 without spin, by our plane-wave PAW DFT code. That relaxed the cell's atoms again at its volume, to 0.003 eV/Å, and found its force constants by perturbation theory, at 500 eV and Γ. They were interpolated to 4×4×4 wavevectors, with the long-ranged forces of the Born charges. A mode's diffusivity sums its couplings to the others by the heat flux, and we gave that sum's delta function a Gaussian's standard deviation of 1.1 meV, which is four spacings of the lower half of the modes. The modes have Bose–Einstein statistics, and the structure is frozen at every temperature. Anharmonicity, the long free paths of sound waves, any electrons' heat and a film's interfaces are left out.", "known_error": "It usually reads low, and it failed its check on films. For about 55 bulk oxide glasses at room temperature, it gave a median 0.8 of the measured value, and 0.65 to 1.1 for eight in ten. About a quarter of those were measured as diffusivities, which we multiplied by our own heat capacities. For 19 oxide and nitride films the median was 0.8 too, but that range was 0.5 to 1.6, and it predicted the changes between one laboratory's films no better than assuming none. In–Zn and In–Ga–Zn oxides read 0.45 to 0.75, and no oxide of Hf or Zr could be checked. Other temperatures are nearly unchecked, and the cold values can be much lower still, as Si₃N₄'s was at 100 K.", "cautions": ["Some of these results are doubtful; see the notes after them."], "at_300_k_w_per_m_k": 0.824, "along_x_y_and_z_at_300_k_w_per_m_k": [0.835, 0.777, 0.862], "by_temperature_w_per_m_k": {"100 K": 0.409, "150 K": 0.56, "200 K": 0.676, "250 K": 0.762, "300 K": 0.824, "400 K": 0.904, "500 K": 0.949, "600 K": 0.976}, "notes_on_the_results": {"cautions": ["In this cell, some interpolated modes away from Γ are imaginary, and are left out."]}}, "dielectric_response": {"method": "Perturbation theory in r²SCAN+rVV10 by our DFT code, on a shifted 2×2×2 mesh, with the ions' part from the harmonic modes at Γ. One soft mode can dominate that part in a cell.", "known_error": "These weren't themselves checked against measurements. In 356 oxide cells both constants were a median 2% above those of a method in VASP, whose static constant erred by about 25% against measured oxides. That one was 1.6 to 1.8 times too high for five of nine films with much La or Zr, and only 0.4 to 0.6 of the four highest measured constants, those of Nb₂O₅, SrTa₂O₆, LaLuO₃ and a bismuth borate.", "electronic_dielectric_constant": 4.42, "static_dielectric_constant": 23.0, "mean_born_charges_e": {"Hf": 5.05, "O": -2.47, "Ta": 5.76, "Zr": 5.28}}, "run_times": ["r²SCAN+rVV10 relaxation, perturbation theory with a field and Allen–Feldman sums in our DFT code (100 atoms): 749 s on 16 vCPUs (AMD EPYC)."]}